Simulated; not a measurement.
{"series": "Gases through graphene with a six-atom hole (one ring) whose 6 rim atoms are replaced by O", "what_changes": "the gas", "about": "These values are gathered from the members' own records, and the series may have further members that aren't given here. A pair of members is compared in the methods that have both. The methods disagree on it if two put it in opposite orders, each by more than any stated margin, and it's otherwise too close to tell if one is within that margin. Signs are counted likewise. A percentage is null where the mean size is within the margin. Agreement between methods doesn't show that they're right.", "quantities": [{"quantity": "the highest saddle on the lowest way through that was found, over the free gas and the empty sheet (negative where it's no barrier to a molecule that comes from the gas), in eV", "methods_and_checks": ["Plane-wave PAW DFT in VASP 6.6.1, on a neutral, free-standing sheet. r²SCAN+rVV10 (in TaS₂ and NbS₂, rev-vdW-DF2) relaxed the minima and paths, which the learned potential PET-MAD-S 1.6 proposed, and the other functionals are single points at its structures. Energies are static, with no zero-point terms. This kind missed four of its five marks against measurements, in r²SCAN+rVV10, one of them only for want of two rates. The barriers out of bilayer silica's cage for Ar, Kr and Xe are 1% under, 11% over and 22% over those that we infer from release temperatures on Ru (Zhong et al., Adv. Funct. Mater. 29, 1806583), so their rise from Ar to Xe is 57% too steep. Ten wells on graphene are 19% deeper in all than values scaled from graphite's, and neon's twice as deep. Three wells' heights are within 4%. Of twelve measured limits on rates through perfect sheets, ten are met, and for two we have no rate. We found no measured barrier for a known vacancy, boundary or hole, so those are unchecked. The search can miss a lower path or minimum. Eight random cases were searched again, harder and from another seed: seven gave the same within 2 meV, and one a top 16% higher. In cells 1.8 times as large, three cases on graphene and h-BN had tops and wells within 7%. The other functionals are at the main one's lattice constant, so part of their spread is strain. In graphene and h-BN, RPBE gains about 0.8 eV for each Å by which the sheet's bonds lengthen in all, which can be most of a low barrier, and rev-vdW-DF2 a third of that. On the chalcogenides that turns the relaxations' noise into up to 0.01 eV, or all of helium's well. "], "members": [{"member": "H₂", "r²SCAN+rVV10": 0.024, "HSE06+D3(BJ)": 0.01, "rev-vdW-DF2": 0.039, "RPBE+D3(0)": 0.03}, {"member": "He", "r²SCAN+rVV10": 0.007, "HSE06+D3(BJ)": 0.001, "rev-vdW-DF2": 0.008, "RPBE+D3(0)": 0.005}, {"member": "CH₄", "note": "At the top the sheet's bonds are 0.17 Å shorter in all than when it is empty. By a fit across our cases, that alone raises RPBE+D3(0)'s value by about 0.1 eV, as the sheet isn't at its own lattice constant, so the spread here isn't that of the fully relaxed methods.", "r²SCAN+rVV10": 0.74, "HSE06+D3(BJ)": 0.75, "rev-vdW-DF2": 0.83, "RPBE+D3(0)": 0.93}, {"member": "NH₃", "note": "At the top the sheet's bonds are 0.12 Å shorter in all than when it is empty. By a fit across our cases, that alone raises RPBE+D3(0)'s value by about 0.1 eV, as the sheet isn't at its own lattice constant, so the spread here isn't that of the fully relaxed methods.", "r²SCAN+rVV10": 0.218, "HSE06+D3(BJ)": 0.272, "rev-vdW-DF2": 0.321, "RPBE+D3(0)": 0.412}, {"member": "H₂O", "note": "In r²SCAN+rVV10 the top lies under the free gas, so it's a barrier only to a molecule that has settled in a well. At the top the sheet's bonds are 0.07 Å shorter in all than when it is empty. By a fit across our cases, that alone raises RPBE+D3(0)'s value by about 0.1 eV, as the sheet isn't at its own lattice constant, so the spread here isn't that of the fully relaxed methods.", "r²SCAN+rVV10": -0.085, "HSE06+D3(BJ)": -0.005, "rev-vdW-DF2": 0.013, "RPBE+D3(0)": 0.098}, {"member": "HF", "note": "In r²SCAN+rVV10 the top lies under the free gas, so it's a barrier only to a molecule that has settled in a well.", "r²SCAN+rVV10": -0.167, "HSE06+D3(BJ)": -0.081, "rev-vdW-DF2": -0.084, "RPBE+D3(0)": -0.018}, {"member": "Ne", "note": "In r²SCAN+rVV10 the top lies under the free gas, so it's a barrier only to a molecule that has settled in a well.", "r²SCAN+rVV10": -0.04, "HSE06+D3(BJ)": 0.032, "rev-vdW-DF2": 0.031, "RPBE+D3(0)": 0.063}, {"member": "CO", "r²SCAN+rVV10": 0.017, "HSE06+D3(BJ)": 0.08, "rev-vdW-DF2": 0.104, "RPBE+D3(0)": 0.172}, {"member": "N₂", "note": "At the top the sheet's bonds are 0.07 Å shorter in all than when it is empty. By a fit across our cases, that alone raises RPBE+D3(0)'s value by about 0.1 eV, as the sheet isn't at its own lattice constant, so the spread here isn't that of the fully relaxed methods.", "r²SCAN+rVV10": 0.08, "HSE06+D3(BJ)": 0.144, "rev-vdW-DF2": 0.16, "RPBE+D3(0)": 0.239}, {"member": "NO", "note": "In r²SCAN+rVV10 the top lies under the free gas, so it's a barrier only to a molecule that has settled in a well.", "r²SCAN+rVV10": -0.052, "HSE06+D3(BJ)": 0.04, "rev-vdW-DF2": 0.024, "RPBE+D3(0)": 0.121}, {"member": "O₂", "note": "In r²SCAN+rVV10 the top lies under the free gas, so it's a barrier only to a molecule that has settled in a well.", "r²SCAN+rVV10": -0.063, "HSE06+D3(BJ)": 0.046, "rev-vdW-DF2": 0.02, "RPBE+D3(0)": 0.129}, {"member": "H₂S", "note": "At the top the sheet's bonds are 0.24 Å shorter in all than when it is empty. By a fit across our cases, that alone raises RPBE+D3(0)'s value by about 0.2 eV, as the sheet isn't at its own lattice constant, so the spread here isn't that of the fully relaxed methods.", "r²SCAN+rVV10": 0.96, "HSE06+D3(BJ)": 0.94, "rev-vdW-DF2": 1.05, "RPBE+D3(0)": 1.3}, {"member": "HCl", "note": "At the top the sheet's bonds are 0.17 Å shorter in all than when it is empty. By a fit across our cases, that alone raises RPBE+D3(0)'s value by about 0.1 eV, as the sheet isn't at its own lattice constant, so the spread here isn't that of the fully relaxed methods.", "r²SCAN+rVV10": 0.46, "HSE06+D3(BJ)": 0.49, "rev-vdW-DF2": 0.55, "RPBE+D3(0)": 0.76}, {"member": "Ar", "note": "At the top the sheet's bonds are 0.11 Å shorter in all than when it is empty. By a fit across our cases, that alone raises RPBE+D3(0)'s value by about 0.1 eV, as the sheet isn't at its own lattice constant, so the spread here isn't that of the fully relaxed methods.", "r²SCAN+rVV10": 0.33, "HSE06+D3(BJ)": 0.37, "rev-vdW-DF2": 0.41, "RPBE+D3(0)": 0.58}, {"member": "Cl₂", "note": "The search met a minimum in which the gas has broken, 0.29 eV over the free gas in r²SCAN+rVV10, which includes any change in the sheet's own form. In it, Cl and Cl have no bond to the sheet. The barrier to that wasn't calculated. At the top the sheet's bonds are 0.14 Å shorter in all than when it is empty. By a fit across our cases, that alone raises RPBE+D3(0)'s value by about 0.1 eV, as the sheet isn't at its own lattice constant, so the spread here isn't that of the fully relaxed methods.", "r²SCAN+rVV10": 0.41, "HSE06+D3(BJ)": 0.43, "rev-vdW-DF2": 0.47, "RPBE+D3(0)": 0.71}, {"member": "Kr", "note": "At the top the sheet's bonds are 0.18 Å shorter in all than when it is empty. By a fit across our cases, that alone raises RPBE+D3(0)'s value by about 0.1 eV, as the sheet isn't at its own lattice constant, so the spread here isn't that of the fully relaxed methods.", "r²SCAN+rVV10": 0.68, "HSE06+D3(BJ)": 0.68, "rev-vdW-DF2": 0.75, "RPBE+D3(0)": 1.0}, {"member": "Xe", "note": "At the top the sheet's bonds are 0.30 Å shorter in all than when it is empty. By a fit across our cases, that alone raises RPBE+D3(0)'s value by about 0.2 eV, as the sheet isn't at its own lattice constant, so the spread here isn't that of the fully relaxed methods.", "r²SCAN+rVV10": 1.44, "HSE06+D3(BJ)": 1.35, "rev-vdW-DF2": 1.49, "RPBE+D3(0)": 1.86}]}, {"quantity": "the lowest unbonded minimum that was found at the opening before any hump of the way through, from above, over the free gas and the empty sheet (negative where it binds), in eV", "methods_and_checks": ["Plane-wave PAW DFT in VASP 6.6.1, on a neutral, free-standing sheet. r²SCAN+rVV10 (in TaS₂ and NbS₂, rev-vdW-DF2) relaxed the minima and paths, which the learned potential PET-MAD-S 1.6 proposed, and the other functionals are single points at its structures. Energies are static, with no zero-point terms. This kind missed four of its five marks against measurements, in r²SCAN+rVV10, one of them only for want of two rates. The barriers out of bilayer silica's cage for Ar, Kr and Xe are 1% under, 11% over and 22% over those that we infer from release temperatures on Ru (Zhong et al., Adv. Funct. Mater. 29, 1806583), so their rise from Ar to Xe is 57% too steep. Ten wells on graphene are 19% deeper in all than values scaled from graphite's, and neon's twice as deep. Three wells' heights are within 4%. Of twelve measured limits on rates through perfect sheets, ten are met, and for two we have no rate. We found no measured barrier for a known vacancy, boundary or hole, so those are unchecked. The search can miss a lower path or minimum. Eight random cases were searched again, harder and from another seed: seven gave the same within 2 meV, and one a top 16% higher. In cells 1.8 times as large, three cases on graphene and h-BN had tops and wells within 7%. The other functionals are at the main one's lattice constant, so part of their spread is strain. In graphene and h-BN, RPBE gains about 0.8 eV for each Å by which the sheet's bonds lengthen in all, which can be most of a low barrier, and rev-vdW-DF2 a third of that. On the chalcogenides that turns the relaxations' noise into up to 0.01 eV, or all of helium's well. "], "members": [{"member": "H₂", "r²SCAN+rVV10": -0.051, "HSE06+D3(BJ)": -0.07, "rev-vdW-DF2": -0.066, "RPBE+D3(0)": -0.075}, {"member": "He", "r²SCAN+rVV10": -0.017, "HSE06+D3(BJ)": -0.025, "rev-vdW-DF2": -0.026, "RPBE+D3(0)": -0.036}, {"member": "CH₄", "r²SCAN+rVV10": -0.149, "HSE06+D3(BJ)": -0.144, "rev-vdW-DF2": -0.144, "RPBE+D3(0)": -0.14}, {"member": "NH₃", "r²SCAN+rVV10": -0.228, "HSE06+D3(BJ)": -0.204, "rev-vdW-DF2": -0.201, "RPBE+D3(0)": -0.209}, {"member": "H₂O", "r²SCAN+rVV10": -0.32, "HSE06+D3(BJ)": -0.27, "rev-vdW-DF2": -0.28, "RPBE+D3(0)": -0.28}, {"member": "HF", "r²SCAN+rVV10": -0.296, "HSE06+D3(BJ)": -0.248, "rev-vdW-DF2": -0.265, "RPBE+D3(0)": -0.252}, {"member": "Ne", "r²SCAN+rVV10": -0.079, "HSE06+D3(BJ)": -0.04, "rev-vdW-DF2": -0.048, "RPBE+D3(0)": -0.045}, {"member": "CO", "r²SCAN+rVV10": -0.146, "HSE06+D3(BJ)": -0.149, "rev-vdW-DF2": -0.142, "RPBE+D3(0)": -0.141}, {"member": "N₂", "r²SCAN+rVV10": -0.13, "HSE06+D3(BJ)": -0.134, "rev-vdW-DF2": -0.131, "RPBE+D3(0)": -0.128}, {"member": "NO", "r²SCAN+rVV10": -0.181, "HSE06+D3(BJ)": -0.088, "rev-vdW-DF2": -0.193, "RPBE+D3(0)": -0.154}, {"member": "O₂", "r²SCAN+rVV10": -0.136, "HSE06+D3(BJ)": -0.096}, {"member": "H₂S", "r²SCAN+rVV10": -0.261, "HSE06+D3(BJ)": -0.268, "rev-vdW-DF2": -0.246, "RPBE+D3(0)": -0.24}, {"member": "HCl", "r²SCAN+rVV10": -0.288, "HSE06+D3(BJ)": -0.276, "rev-vdW-DF2": -0.269, "RPBE+D3(0)": -0.252}, {"member": "Ar", "r²SCAN+rVV10": -0.124, "HSE06+D3(BJ)": -0.109, "rev-vdW-DF2": -0.112, "RPBE+D3(0)": -0.094}, {"member": "Cl₂", "r²SCAN+rVV10": -0.273, "HSE06+D3(BJ)": -0.248, "rev-vdW-DF2": -0.256, "RPBE+D3(0)": -0.2}, {"member": "Kr", "r²SCAN+rVV10": -0.148, "HSE06+D3(BJ)": -0.153, "rev-vdW-DF2": -0.14, "RPBE+D3(0)": -0.118}, {"member": "Xe", "r²SCAN+rVV10": -0.181, "HSE06+D3(BJ)": -0.209, "rev-vdW-DF2": -0.172, "RPBE+D3(0)": -0.148}]}]}